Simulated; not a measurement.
{"material": "amorphous B₄₆H₂₇N₂₇ at 2.363 g/cm³", "nominal_atomic_percent": {"B": 46.0, "H": 27.0, "N": 27.0}, "how_its_cells_were_made": "Learned potentials (NEPs) cooled 6 melts of about 122 atoms (starting temperature 3800 to 4000 K) at 8.4 to 33 K/ps, at the stated density. Of several coolings of each, the amorphous one of lowest energy was annealed by the learned potential PET-MAD. The amorphous ones were 3 from NEP89. VASP, in r²SCAN+rVV10 without spin, then relaxed each glass's atoms at 0 K. Springs hindered gas molecules from forming while it was hot. The density is an input. So fast a quench leaves far more dangling bonds than a real film has, and the composition may really crystallise or unmix.", "cell": "Number 1 of 3. One cell's values scatter about the glass's.", "atoms_in_the_cell": {"B": 56, "H": 33, "N": 33}, "structure": {"method": "A learned potential's quench, last relaxed in r²SCAN+rVV10 by our DFT code.", "cubic_cell_side_angstrom": 9.18, "positions_angstrom": {"B": [[8.09, 3.09, 1.18], [1.82, 5.8, 5.77], [7.02, 6.27, 1.77], [1.99, 9.0, 5.52], [3.99, 7.58, 4.82], [4.52, 4.77, 5.62], [6.66, 1.51, 7.44], [2.9, 4.49, 5.96], [2.25, 0.8, 7.88], [5.38, 6.93, 2.05], [1.92, 4.54, 4.51], [5.83, 3.62, 3.48], [0.79, 3.26, 4.49], [7.02, 5.7, 6.78], [0.92, 2.99, 8.26], [4.39, 0.4, 6.3], [5.97, 0.78, 1.76], [0.68, 8.26, 8.13], [5.96, 5.74, 3.06], [0.97, 3.18, 2.68], [3.51, 3.99, 4.43], [7.64, 2.44, 4.93], [0.61, 1.7, 3.47], [3.88, 1.04, 2.52], [1.62, 6.13, 4.04], [0.25, 8.78, 6.45], [4.77, 4.99, 3.94], [5.56, 9.16, 4.1], [8.1, 0.57, 0.52], [2.06, 5.11, 9.05], [8.88, 1.04, 7.31], [3.09, 5.34, 3.23], [0.73, 1.54, 1.75], [7.85, 3.37, 7.15], [8.95, 5.2, 8.33], [1.99, 0.59, 4.02], [5.67, 3.69, 6.1], [6.69, 5.1, 0.62], [6.59, 7.95, 1.36], [7.14, 7.75, 5.34], [4.45, 5.14, 8.94], [7.81, 0.02, 3.26], [8.86, 7.19, 7.05], [4.64, 8.03, 1.16], [1.03, 0.16, 2.76], [5.1, 6.28, 5.2], [2.49, 8.44, 2.67], [2.87, 7.12, 3.51], [3.16, 7.47, 8.58], [3.3, 3.0, 8.83], [4.53, 6.61, 3.49], [4.68, 0.8, 8.65], [8.0, 4.37, 3.28], [2.32, 7.33, 5.17], [3.54, 6.28, 6.11], [5.67, 2.89, 0.31]], "H": [[2.85, 1.62, 6.12], [0.12, 7.94, 4.08], [6.67, 7.89, 0.18], [7.84, 6.46, 3.87], [5.19, 7.97, 8.26], [2.96, 1.42, 0.5], [5.28, 3.08, 2.59], [0.08, 4.79, 1.61], [2.7, 3.63, 6.73], [3.84, 6.83, 7.1], [0.77, 6.65, 0.3], [6.51, 2.54, 8.08], [5.15, 2.91, 6.8], [5.56, 2.05, 4.72], [3.0, 5.04, 2.1], [0.66, 8.55, 0.99], [2.01, 3.46, 2.23], [8.98, 7.61, 2.53], [3.46, 2.07, 2.13], [2.9, 9.15, 0.93], [0.89, 0.39, 5.61], [8.61, 0.78, 4.82], [1.72, 1.67, 1.15], [8.47, 7.71, 0.47], [3.08, 1.16, 3.79], [7.35, 8.86, 7.97], [5.84, 6.65, 8.85], [3.63, 2.83, 4.23], [0.92, 5.86, 6.54], [0.59, 6.19, 3.47], [8.34, 4.38, 5.33], [1.09, 2.68, 5.49], [6.95, 3.7, 2.88]], "N": [[5.75, 5.66, 8.84], [5.48, 1.45, 0.58], [7.62, 0.62, 8.25], [0.95, 1.62, 7.85], [6.38, 6.65, 5.85], [4.48, 3.69, 9.11], [5.31, 0.85, 7.26], [6.16, 2.86, 4.76], [8.35, 1.32, 4.0], [7.27, 0.08, 1.79], [8.66, 1.84, 1.0], [9.11, 8.48, 0.27], [8.96, 3.82, 7.94], [9.1, 8.38, 3.18], [2.06, 3.68, 8.85], [5.23, 0.84, 3.01], [3.49, 8.93, 1.72], [6.84, 3.67, 0.73], [7.45, 5.79, 3.22], [6.89, 4.3, 6.69], [8.46, 7.87, 5.88], [4.58, 8.89, 5.1], [3.3, 1.51, 8.72], [8.47, 3.72, 4.56], [2.09, 8.4, 8.35], [2.87, 0.66, 6.49], [8.93, 3.97, 2.14], [6.83, 8.57, 4.19], [3.21, 5.97, 8.95], [8.12, 6.15, 7.63], [0.75, 5.67, 0.08], [7.85, 2.02, 6.44], [4.45, 8.3, 8.86]]}}, "density": {"method": "It's an input.", "g_per_cm3": 2.36}, "pressure": {"method": "The static pressure at that density, in r²SCAN+rVV10 by our DFT code.", "known_error": "It was within 1.5 GPa of VASP's in 19 films. It depends on the quench, and isn't a prediction of a deposited film's stress.", "caution": "Some of these results are doubtful; see the notes after them.", "gpa": 12.3, "notes_on_the_results": {"caution": ["At this density the quenched network is strongly compressed, so the values below aren't those of a film that is free of stress."]}}, "thermal_conductivity": {"method": "Calculated by the harmonic theory of Allen and Feldman, in r²SCAN+rVV10 without spin, by our plane-wave PAW DFT code. That relaxed the cell's atoms again at its volume, to 0.003 eV/Å, and found its force constants by perturbation theory, at 500 eV and the k-point (¼, ¼, ¼). They were interpolated to 4×4×4 wavevectors, with the long-ranged forces of the Born charges. A mode's diffusivity sums its couplings to the others by the heat flux, and we gave that sum's delta function a Gaussian's standard deviation of 2.3 meV, which is four spacings of the lower half of the modes. The modes have Bose–Einstein statistics, and the structure is frozen at every temperature. Anharmonicity, the long free paths of sound waves, any electrons' heat and a film's interfaces are left out.", "known_error": "It failed its check, and can read far too low. For 17 films of silicon nitride, silicon and carbon at room temperature, it gave a median 0.7 of the measured value, and 0.4 to 1.0 for eight in ten. It told them apart no better than one constant does. Hydrogenated silicon came out at a third of the measured value, and a bulk diamond-like carbon at under a tenth. Three carbon films read 0.8 to 1.5 at room temperature, and 0.4 to 0.9 at 100 K.", "cautions": ["Some of these results are doubtful; see the notes after them."], "at_300_k_w_per_m_k": 1.43, "along_x_y_and_z_at_300_k_w_per_m_k": [1.69, 1.46, 1.13], "by_temperature_w_per_m_k": {"100 K": 0.418, "150 K": 0.714, "200 K": 0.989, "250 K": 1.23, "300 K": 1.43, "400 K": 1.72, "500 K": 1.92, "600 K": 2.06}, "notes_on_the_results": {"cautions": ["In this cell, halving or doubling the Gaussian changes the value at 100 K by 24%."]}}, "dielectric_response": {"method": "Perturbation theory in r²SCAN+rVV10 by our DFT code, on a shifted 2×2×2 mesh, with the ions' part from the harmonic modes at Γ. One soft mode can dominate that part in a cell.", "known_error": "These weren't checked against measurements, and defect levels in a quenched cell's gap can inflate them. In 16 cells the electronic constant was a median 7% above that of a method in VASP, and the static one 11%.", "electronic_dielectric_constant": 6.04, "static_dielectric_constant": 9.75, "mean_born_charges_e": {"B": 1.15, "H": 0.04, "N": -2.0}}, "notes_on_the_results": {"remarks": ["3 of the 6 melts ended with crystallites or stacked layers, and are left out."]}, "run_times": ["r²SCAN+rVV10 relaxation, perturbation theory with a field and Allen–Feldman sums in our DFT code (122 atoms): 446 s on 16 vCPUs (AMD EPYC)."]}